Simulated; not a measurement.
{"property": "core-level binding energies and their shifts (XPS)", "surface": "bare InP(110)", "species": "SiCl4 (silicon tetrachloride), after a reaction on the surface. It is split into Cl3Si (bonded to the surface's P) and Cl (bonded to the surface's In). Within the adsorbate 1 Si–Cl bond opened.", "structure_from": "r²SCAN+rVV10 in our DFT code relaxed it, after a search with a learned potential. That search was for the whole adsorbate and met this product on the way, so other products may lie lower, and the barrier to it wasn't calculated. In that functional it lies at -1.49 eV from the clean slab and the free adsorbate.", "series": ["Core levels of the products of the adsorption of the chlorosilanes on bare InP(110), changing the number of Cl", "Core levels of the products of the adsorption of the methylchlorosilanes on bare InP(110), changing the number of Cl", "Core levels of the products of the adsorption of the compounds SiX4 on bare InP(110), changing the ligands", "Core levels of the products of the adsorption of the compounds MCl4 on bare InP(110), changing the central atom M", "Core levels of the products of the adsorption of SiCl4 on the bare (110) faces of zinc-blende semiconductors, changing the compound"], "slab": "The slab was cut from the bulk crystal, with 5 atomic layers and a bare, relaxed back. The lowest 2 are held. Here its cell has 30 In, 30 P, Si and 4 Cl in all, on 1.47 nm², which makes 0.68 of the added species per nm².", "definition": "A binding energy is the energy that takes one electron out of that atom's core shell, with the other electrons relaxed and the nuclei held, as in the main line of an X-ray photoelectron spectrum (XPS). It counts from the clean face's vacuum level, with the substrate's own lines held where they are on the clean face, as spectra are aligned in practice. A measured spectrum counts from the sample's Fermi level, and so lies several eV lower, so it's the distances between the lines here, the substrate's included, that compare with one. A shift is this line less the other, so that a positive one is a higher binding energy. Its initial-state part is the change in the depth of the shell's Kohn–Sham level without a hole, and its final-state part is the rest, which is negative where the hole is better screened. Satellites, multiplets and vibrations are left out.", "method": "Plane-wave PAW DFT in VASP 6.6.1, in r²SCAN, HSE06 and PBEsol, all on that one structure, with a cutoff of 450 eV, real-space projectors, Gaussian smearing of 0.05 eV, a shifted 2×2 mesh, and the Coulomb kernel cut off across the vacuum. The PAW files are In_d, P_GW, Si_GW and Cl_GW. Each energy is the difference of two self-consistent total energies, with and without the hole (ΔSCF). The hole is spherical and has no spin, and the rest of the core is frozen. The runs have no spin. The electron leaves the slab. Our own classical correction turns the thin slab, with a hole in every cell, into a thick solid with one hole. It treats the hole as a charge in a layered dielectric (after Komsa and Pasquarello, Phys. Rev. Lett. 110, 095505, 2013), whose permittivity is the slab's own answer to a field in r²SCAN. With a hole the bands' fillings are held, with few or no empty bands, so VASP's warnings of too few bands and of their order are expected. The energy is minimised until a step gains under 3 meV, or for at most 16 steps (twice, if those still gain over 30), in PBEsol from the ground state's orbitals, and then in each other functional from the last one's. That aims at the state which grows out of the ground state, though where the hole pulls an empty level down, electrons can drift into it. HSE06 took one point of that mesh, plus r²SCAN's change from there to the whole mesh. Charges are Bader's, from critic2, and count the hole's own. They're only a rough guide to a shift, since a hole makes its atom's basin swell, and the border between two atoms of one element moves easily. So a species' gain of Bader electrons overstates what the hole draws from the slab, most of all where its atom is bonded to the surface. A bond here is a distance within about 0.4 Å of the sum of two covalent radii.", "scale": "The calculation gives only differences, so each functional is made to match one measured line of each element, which no shift depends on: Si 2p3/2 at 107.1 eV in SiH4 gas (our estimate from the 107.3 eV that Ozaki et al., 2016 give for Si 2p, which we take for the doublet's centre); Cl 2p3/2 at 207.39 eV in HCl gas (as given by Beach, 1985); In 3d5/2 at 443.9 eV from the Fermi level in indium (as given by the X-Ray Data Booklet), with HSE06 made to match r²SCAN on InMe3 gas instead; P 2p3/2 at 137.04 eV in PH3 gas (our estimate from the 136.87 eV of Perry et al., 1974, on a later calibration). ", "known_errors": "Our lab check was on bare and ended faces of Si, Ge, diamond and SiC, small organic molecules on Si and Ge, and bare III–V faces. r²SCAN missed 31 measured shifts between two lines of one element in one sample by 0.12 eV on average, or 25% of their mean size (HSE06 by 0.12 eV and PBEsol by 0.14 eV), and by 0.6 at most, and had the right sign in 24 of the 25 of 0.2 eV or more. It missed 6 distances between lines of unlike elements by 0.17 eV on average, or 0.06% (HSE06 by 0.16 eV and PBEsol by 0.24 eV), and by 0.3 at most. In a change of those from one species or surface to another it missed by 0.23 eV, or 25% of the changes' mean size. That met our own marks. It had no case like this one, with such a species on this sort of substrate, so these values' errors may be larger. The scale of In is set in a metallic crystal, and carries over to other materials less well. On such scales r²SCAN's binding energies of gases were off from measurements by -0.1 to +0.1 eV for Sn, -1.2 to -0.3 eV for Ti, -1.1 to -0.3 eV for Cr, +0.3 to +0.4 eV for Fe and +0.2 to +0.9 eV for Co (at most 0.3%), and no other element was tested. A distance between such a line and another element's has that error too, and shifts between like compounds should be surer. On the molecules by which we chose the PAW files, r²SCAN's shifts differed on average from those of all-electron PySCF, whose whole core relaxes, by 0.18 eV for Si (7%; 6 molecules; 0.11 eV in the final-state part alone), 0.09 eV for Cl (3%; 7 molecules; 0.03 eV in the final-state part alone), 0.04 eV for In (2%; 3 molecules; 0.08 eV in the final-state part alone) and 0.25 eV for P (7%; 6 molecules; 0.10 eV in the final-state part alone). In tests on a few insulators and semiconductors, a line moved by 0.03 eV on average and 0.16 at most with the holes twice as far apart, at the same coverage (21 holes, in PBEsol); by 0.03 eV on average and 0.10 at most with a thicker slab (9 holes, in PBEsol); by 0.01 eV on average and 0.08 at most with a finer k-mesh (15 holes, in PBEsol); by 0.03 eV on average and 0.13 at most with a cutoff of 600 eV and exact projectors (9 holes, in r²SCAN). Between our thin slabs of one compound, the distance of the substrate's own lines from each other varies by up to about 0.4 eV (0.7 in SrTiO₃). No shift of a surface species from a free molecule was checked against measurements, and such a one also has the error of the face's vacuum level. The lines are for this coverage, and include the field of the species in the other cells. In three PBEsol tests outside metals, a quarter of the coverage moved a line by 0.14 to 0.37 eV, or 14 to 27% of the species' change to the vacuum level. A line also depends on its structure: bonds 0.02 Å shorter moved one molecule's Hf 4f by 0.22 eV.", "substrate": {"about": "Its own lines are of a hole on one atom near the clean slab's middle, which is only 4 Å under its outermost atoms, moved by their initial-state shifts to the mean of that element's atoms there.", "binding_energy_eV": {"In 3d5/2": {"r²SCAN": 449.21, "HSE06": 449.18, "PBEsol": 449.12}, "P 2p3/2": {"r²SCAN": 133.32, "HSE06": 133.34, "PBEsol": 133.51}}, "electronic_permittivity_in_the_slab's_middle_in_r²SCAN": 9.9, "change_of_the_vacuum_level_from_the_clean_face's_in_r²SCAN_eV": 0.28}, "lines": [{"line": "Si 2p3/2", "atom": "Si1", "which_is": "Si in Cl3Si, bonded to 3 Cl, and to P of the surface", "atoms_like_it_with_itself": 1, "bond_lengths_ang": {"Cl": [2.02, 2.07, 2.07], "surface P": [2.2]}, "height_over_the_clean_face's_outermost_heavy_atom_ang": 1.4, "binding_energy_eV": {"r²SCAN": 107.91, "HSE06": 107.99, "PBEsol": 107.66}, "shifts": [{"from": "free SiCl4's Si bonded to 4 Cl", "eV": {"r²SCAN": -2.29, "HSE06": -2.29, "PBEsol": -2.32}, "initial-state_part_in_r²SCAN_eV": -0.23, "final-state_part_in_r²SCAN_eV": -2.06}], "in_r²SCAN": {"bader_charge_without_and_with_the_hole_e": [2.63, 1.56], "species'_gain_of_bader_electrons_with_the_hole": 1.1, "correction_for_the_hole's_images_already_included_eV": 2.24}}, {"line": "Cl 2p3/2", "atom": "Cl2", "which_is": "Cl, bonded to In of the surface", "atoms_like_it_with_itself": 1, "bond_lengths_ang": {"surface In": [2.38]}, "height_over_the_clean_face's_outermost_heavy_atom_ang": 1.7, "binding_energy_eV": {"r²SCAN": 202.56, "HSE06": 202.5, "PBEsol": 202.59}, "shifts": [{"from": "free SiCl4's Cl bonded to Si", "eV": {"r²SCAN": -4.16, "HSE06": -4.22, "PBEsol": -4.1}, "initial-state_part_in_r²SCAN_eV": -2.02, "final-state_part_in_r²SCAN_eV": -2.14}], "in_r²SCAN": {"bader_charge_without_and_with_the_hole_e": [-0.63, 0.06], "species'_gain_of_bader_electrons_with_the_hole": 0.27, "correction_for_the_hole's_images_already_included_eV": 2.24}}, {"line": "Cl 2p3/2", "atom": "Cl3", "which_is": "Cl in Cl3Si, bonded to Si", "atoms_like_it_with_itself": 3, "bond_lengths_ang": {"Si": [2.07]}, "height_over_the_clean_face's_outermost_heavy_atom_ang": 1.6, "binding_energy_eV": {"r²SCAN": 205.1, "HSE06": 205.05, "PBEsol": 204.98}, "shifts": [{"from": "free SiCl4's Cl bonded to Si", "eV": {"r²SCAN": -1.62, "HSE06": -1.67, "PBEsol": -1.71}, "initial-state_part_in_r²SCAN_eV": 0.31, "final-state_part_in_r²SCAN_eV": -1.93}], "in_r²SCAN": {"bader_charge_without_and_with_the_hole_e": [-0.74, -0.03], "species'_gain_of_bader_electrons_with_the_hole": 0.43, "range_of_the_like_atoms'_initial-state_shifts_from_this_one_eV": [-0.34, 0.05], "correction_for_the_hole's_images_already_included_eV": 2.28}}, {"line": "In 3d5/2", "atom": "In4", "which_is": "surface In bonded to 3 P, and to Cl of the species", "atoms_like_it_with_itself": 1, "bond_lengths_ang": {"P": [2.51, 2.55, 2.68], "species Cl": [2.38]}, "height_over_the_clean_face's_outermost_heavy_atom_ang": -0.3, "binding_energy_eV": {"r²SCAN": 449.3, "HSE06": 449.27, "PBEsol": 449.19}, "shifts": [{"from": "the substrate's own line", "eV": {"r²SCAN": 0.08, "HSE06": 0.09, "PBEsol": 0.08}, "initial-state_part_in_r²SCAN_eV": -0.22, "final-state_part_in_r²SCAN_eV": 0.3}], "in_r²SCAN": {"bader_charge_without_and_with_the_hole_e": [1.1, 1.28], "correction_for_the_hole's_images_already_included_eV": 2.06}}, {"line": "P 2p3/2", "atom": "P5", "which_is": "surface P bonded to 3 In, and to Si of the species", "atoms_like_it_with_itself": 1, "bond_lengths_ang": {"In": [2.57, 2.6, 2.68], "species Si": [2.2]}, "height_over_the_clean_face's_outermost_heavy_atom_ang": -0.4, "binding_energy_eV": {"r²SCAN": 134.08, "HSE06": 134.11, "PBEsol": 134.18}, "shifts": [{"from": "the substrate's own line", "eV": {"r²SCAN": 0.75, "HSE06": 0.77, "PBEsol": 0.67}, "initial-state_part_in_r²SCAN_eV": 0.4, "final-state_part_in_r²SCAN_eV": 0.35}], "in_r²SCAN": {"bader_charge_without_and_with_the_hole_e": [-1.18, -1.12], "correction_for_the_hole's_images_already_included_eV": 2.08}}], "agreement_of_the_functionals": {"shifts_whose_sign_they_agree_on": 4, "shifts_whose_sign_they_disagree_on": 0, "other_shifts_within_0.1_eV_of_zero_in_one_or_more": 1, "their_mean_span": "0.07 eV, or 4% of the shifts' mean size"}, "clean_face's_top_atoms'_binding_energies_in_r²SCAN_eV": ["P bonded to 3 In, 0.0 Å deep: 133.15", "In bonded to 3 P, 0.7 Å deep: 449.51"], "structure": {"about": "In Å, with z along the outward normal. The atoms with lines are numbered, and the rest of the species and the slab's nearest atoms follow.", "cell_ang": [[12.486, 0.0, 0.0], [0.0, 11.772, 0.0], [0.0, 0.0, 22.0]], "atoms": ["Si1 0.00 0.00 0.00", "Cl2 -2.04 -4.03 0.24", "Cl3 -1.67 1.21 0.15", "In4 -2.40 -2.67 -1.67", "P5 -0.10 -1.29 -1.78", "Cl 1.63 1.28 0.06", "Cl 0.09 -1.09 1.70", "P -4.28 -1.03 -1.38", "P -2.18 -4.18 -3.71", "In 2.20 -2.39 -2.07", "In -0.10 0.31 -3.83", "In 1.97 3.52 -2.03", "In -2.15 3.55 -1.99"]}, "run_times": ["the ground state of a slab in VASP, in PBEsol and then r²SCAN, with its answer to a field (65 atoms): 1,351 s on 16 vCPUs (AMD EPYC).", "the ground state of a slab in VASP, in PBEsol and then r²SCAN and then HSE06 (65 atoms): 2,027 s on 16 vCPUs (Intel Xeon).", "a core hole of a slab in VASP, in PBEsol and then r²SCAN, 5 runs (65 atoms): 330 to 668 s each on 16 vCPUs (AMD EPYC).", "a core hole of a slab in VASP, in PBEsol and then r²SCAN and then HSE06, 5 runs (65 atoms): 820 to 1,090 s each on 16 vCPUs (AMD EPYC, Intel Xeon)."]}